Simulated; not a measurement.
{"formula": "Ti3V3Sb2", "space_group": "R32", "property": "electric field gradients and quadrupole couplings", "method": {"name": "r²SCAN", "program": "dft", "known_error": "In our tests on 74 crystals, none a known magnet or with a U, 83 quadrupole couplings lay typically 10% from the measured ones, but small ones can be far off, and in four salts with nearly degenerate d orbitals Fe's Mössbauer splittings were mostly 1.6 to 3 times too large."}, "notes": ["The gradients are for atoms at rest. Vzz is the tensor's principal value of largest size. A coupling is the size of eQVzz/h, for the isotope's tabulated quadrupole moment Q (Stone, IAEA, INDC(NDS)-0833, 2021).", "Spin–orbit coupling is left out, which can move the gradients at and beside Sb. In our tests it moved some heavy elements' by next to nothing, and Bi's in Bi₂Se₃ by over half.", "The remaining notes are on the crystal's structure and ground state.", "r²SCAN can give a metal moments that are too large, or that the real one lacks, and can choose the wrong order."], "caution": "Some of these results are doubtful; see the notes after them.", "structure": {"cell": {"a": 7.208, "c": 8.737}, "sites": [["Ti", "9d", 0.7497, 0, 0], ["V", "9e", 0.2531, 0, 0.5], ["Sb", "6c", 0, 0, 0.2519]], "relaxed_in": "r²SCAN", "starting_structure": "a calculated one from the Open Quantum Materials Database"}, "values": {"sites": {"Ti": {"Vzz_1e21_V_per_m2": -1.09, "asymmetry": 0.04, "isotope": "49Ti", "quadrupole_coupling_size_MHz": 6.53, "highest_NQR_line_MHz": 1.4}, "V": {"Vzz_1e21_V_per_m2": -1.28, "asymmetry": 0.37, "isotope": "51V", "quadrupole_coupling_size_MHz": 1.61, "highest_NQR_line_MHz": 0.341}, "Sb": {"Vzz_1e21_V_per_m2": 0.53, "asymmetry": 0.85, "Vzz_axis": "along its bonds to Ti and V", "isotope": "121Sb", "quadrupole_coupling_size_MHz": 6.95, "highest_NQR_line_MHz": 1.88}}}, "ground_state": {"method": "r²SCAN", "program": "dft", "energy_above_hull_meV_per_atom": 53, "magnetic_order": "antiferromagnetic"}, "notes_on_the_results": {"notes": ["By Löwdin's projections, Sb's p orbital along the axis of Vzz holds 1.29 electrons, and the two across it 1.30 each on average. These counts move charge from anions to cations, so they compare only between sites with like neighbours, and to about 0.03 electron. In our tests an imbalance of under 0.2 electron followed the gradient poorly.", "At Ti and V, a coarser mesh of k-points may change the gradient by up to a quarter, or by 0.04 × 10²¹ V/m² where it is small.", "The gradients are those of the magnetic state, whose order, uneven filling of the orbitals or slight distortion can give a site a gradient or an asymmetry that the structure's symmetry forbids. Where it makes a site's atoms differ, the largest is given. Vzz runs from −1.09 to −0.87 at Ti and from −1.28 to −0.78 at V. An NQR line leaves out the hyperfine field of that order, which would split it.", "Where the asymmetry is near 1, Vzz's sign and axis say little.", "The remaining notes are on the crystal's structure and ground state.", "In its magnetic order, a distortion strains the crystal by up to 0.2%, which is averaged out in the structure that is given."]}, "run_times": {"this_property": ["r²SCAN single point with electric field gradients, 2 runs (16 atoms, spin-polarised): 4.3 min (384 k-points) and 7.1 min (784 k-points) on 16 vCPUs (AMD EPYC).", "r²SCAN single point (16 atoms, 432 k-points, spin-polarised): 5.0 min on 16 vCPUs (AMD EPYC).", "Together these used 4.4 vCPU-hours."]}}